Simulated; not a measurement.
{"formula": "Pb4SBr6", "space_group": "Cm", "property": "refractive index and optical absorption", "method": {"name": "r²SCAN with spin–orbit coupling, by independent particles, with the shift that would give HSE06's gap without the coupling, and without excitons, local fields or phonons", "program": "dft", "known_error": "In our tests it missed 15 measured gaps of compounds of Tl, Pb or Bi by 0.4 eV on average, mostly too low, and eight refractive indices were 4% too high."}, "notes": ["Each transition is smeared by 0.1 eV, which limits how well an onset is placed.", "In our tests on five halides of Tl or Pb, HSE06's gap with the coupling was 0.4 to 1.0 eV narrower than the measured one.", "The remaining notes are on the crystal's structure and ground state.", "Without spin–orbit coupling, the gap in r²SCAN+rVV10 of a halide of Tl or Pb is typically about 10% too narrow.", "With spin–orbit coupling a gap in r²SCAN+rVV10 is usually too narrow, so it needn't be nearer the real one than the gap without."], "structure": {"cell": {"a": 18.434, "b": 4.261, "c": 9.864, "beta": 119.98}, "sites": [["Pb", "2a", 0, 0, 0], ["Pb", "2a", 0.2341, 0, 0.5124], ["Pb", "2a", 0.4965, 0, 0.5158], ["Pb", "2a", 0.7419, 0, 0.9588], ["S", "2a", 0.7134, 0, 0.6636], ["Br", "2a", 0.0445, 0, 0.3503], ["Br", "2a", 0.098, 0, 0.8077], ["Br", "2a", 0.3737, 0, 0.059], ["Br", "2a", 0.422, 0, 0.7424], ["Br", "2a", 0.6305, 0, 0.1557], ["Br", "2a", 0.8604, 0, 0.3912]], "relaxed_in": "r²SCAN+rVV10", "starting_structure": "a calculated one from the Alexandria database"}, "values": {"refractive_index_at_long_wavelengths": 2.5, "electronic_permittivity": 6.26, "refractive_index_at_589_nm": 2.73, "refractive_index_at_589_nm_by_polarisation": {"at 19° from c": 2.68, "at 11° from a": 2.73, "along b": 2.78}, "birefringence_at_long_wavelengths": 0.082, "birefringence_at_589_nm": 0.1, "abbe_number": null, "onset_of_direct_absorption_at_1_per_μm_eV": 2.62, "onset_above_band_gap_eV": 0.13, "onset_of_direct_absorption_at_10_per_μm_eV": 3.1, "direct_absorption_at_589_nm_per_μm": 0, "efficiency_of_an_ideal_solar_cell_0.5_μm_thick_by_direct_absorption_percent": 9.5}, "ground_state": {"method": "r²SCAN+rVV10", "program": "dft", "energy_above_hull_meV_per_atom": 23, "magnetic_order": "none"}, "notes_on_the_results": {"notes": ["Every transition is moved up by 0.38 eV, which without the coupling would make the least direct gap 3.01 eV, as in HSE06. The coupling narrows r²SCAN's least direct gap by 0.42 eV, to 2.22 eV, which the shift makes 2.60 eV. It narrows r²SCAN's band gap by 0.38 eV, and the same change turns the 2.87 eV in HSE06 into 2.49 eV.", "Some polarisation reaches 1 per μm at 2.60 eV, and at 2.70 eV all of them do, a spread of 0.10 eV. The first polarisation lies perpendicular to the bc plane and the last along b, 90° apart.", "Up to 10 eV, the mean ε₂, smoothed by 0.1 eV, has peaks of 9.2 at 4.5 eV and 8.2 at 5.6 eV.", "The mean index rises by 0.2681 from 656 to 486 nm, for an Abbe number of 6.5, which doesn't count, since the crystal absorbs at or near those wavelengths.", "Sunlight (AM1.5G) offers 6.3 mA/cm² above the band gap of 2.49 eV, of which a film 500 nm thick on a mirror, with no reflection at its front, absorbs 4.7 by direct transitions. With only the radiative loss of a perfect absorber with that gap, a film's efficiency would be 9.5%.", "Without the coupling, by the same functional and shift, absorption would reach 1 per μm at 3.10 eV, which is 0.23 eV above its band gap of 2.87 eV; the spread between polarisations would be 0.36 eV; the index at 589 nm would be 2.58; the Abbe number would be 11.7; a film's efficiency would be 3.4%."]}, "run_times": {"this_property": ["r²SCAN single point, 2 runs (11 atoms): 13 s (36 k-points) and 34 s (120 k-points) on 4 vCPUs (Intel Xeon).", "r²SCAN single point with band energies (11 atoms, 36 k-points, bands at 87 k-points): 13 s on 16 vCPUs (Intel Xeon).", "r²SCAN single point with band energies, 2 runs (11 atoms, 36 k-points): 19 s (bands at 15 k-points) and 35 s (bands at 48 k-points) on 4 vCPUs (Intel Xeon).", "HSE06 single point with band energies (11 atoms, 36 k-points, bands at 4 k-points): 25 s on 16 vCPUs (Intel Xeon).", "r²SCAN+SOC single point with band energies (11 atoms, 36 k-points, with a search for the band edges over many further k-points): 24 s on 16 vCPUs (Intel Xeon).", "r²SCAN+SOC single point with independent-particle optics (11 atoms, 54 k-points, 1,458-point k-mesh for the optics, 222 bands): 17 min on 16 vCPUs (Intel Xeon).", "r²SCAN single point with independent-particle optics (11 atoms, 54 k-points, 1,458-point k-mesh for the optics, 111 bands): 2.5 min on 16 vCPUs (Intel Xeon).", "r²SCAN single point with independent-particle optics (11 atoms, 60 k-points, 15-point k-mesh for the optics, 111 bands, k·p interpolation between the k-points): 99 s on 4 vCPUs (Intel Xeon).", "Together these used 5.7 vCPU-hours."]}}